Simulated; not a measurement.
{"formula": "Ac2UO6", "space_group": "Immm", "property": "spin–orbit splittings at the band edges", "method": {"name": "r²SCAN with spin–orbit coupling", "program": "dft", "known_error": "In our tests on 11 semiconductors with no atom heavier than tellurium, r²SCAN's split-off energies were typically 5% under the measured ones (in Carrier and Wei, arXiv:cond-mat/0403409), while its gaps are usually too narrow, and its spin splittings have had only one test against measurement (Sakano et al., arXiv:1205.3005)."}, "notes": ["The bands, and so the gap, were made self-consistent with spin–orbit coupling, with no atom moved.", "The crystal has an inversion, which with time reversal keeps every level twofold, so no band's spins are split.", "Coordinates of k are in the reciprocal axes of the conventional cell.", "The remaining notes are on the crystal's structure and ground state.", "Where empty 5f levels set the gap, that in r²SCAN can be far narrower than a hybrid functional's, and we haven't tested it against measurement.", "With spin–orbit coupling a gap in r²SCAN is usually too narrow, so it needn't be nearer the real one than the gap without."], "values": {"r²SCAN_gap_without_the_coupling_eV": 1.9, "r²SCAN_gap_with_the_coupling_eV": 1.75, "valence_top_at": "near k = (0.34, 0.49, 0.01)", "conduction_bottom_at": "zone-boundary point k = (0.5, 0.5, 0)", "valence_spin_splitting_meV": 0, "valence_spin_splitting_coefficient_α_eV_Å": 0, "conduction_spin_splitting_meV": 0, "conduction_spin_splitting_coefficient_α_eV_Å": 0}, "structure": {"cell": {"a": 4.047, "b": 5.732, "c": 11.775}, "sites": [["Ac", "4i", 0, 0, 0.3375], ["U", "2a", 0, 0, 0], ["O", "4h", 0, 0.2849, 0.5], ["O", "8l", 0, 0.2277, 0.1445]], "relaxed_in": "r²SCAN", "starting_structure": "a calculated one from the Alexandria database"}, "ground_state": {"method": "r²SCAN", "program": "dft", "energy_above_hull_meV_per_atom": 0, "magnetic_order": "none"}, "notes_on_the_results": {"notes": ["Without the coupling, neither edge is a threefold level that lies clear of the other bands, so no split-off energy is given."]}, "run_times": {"this_property": ["r²SCAN+SOC single point with band energies (9 atoms, 64 k-points, with a search for the band edges over many further k-points): 56 s on 16 vCPUs (AMD EPYC)."]}}